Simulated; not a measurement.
{"formula": "LiZrNiGa", "space_group": "F-43m", "property": "elastic stiffness", "method": {"name": "r²SCAN, from the stresses under strains of about 1% with the atoms relaxed, at 0 K", "program": "dft", "known_error": "In our tests of r²SCAN on semiconductors and insulators without moments, the bulk modulus was typically 6% from the measured one (167 crystals), and the shear modulus 4%, mostly too high (57)."}, "notes": ["The constants are the independent ones, in Voigt's notation.", "The first three moduli are a polycrystal's, as Hill's means of Reuss's and Voigt's bounds, and they give the sound speeds and the Debye temperature. The hydrostatic bulk modulus is a single crystal's, in the limit of zero pressure. The minimum conductivity is Cahill's estimate of what vibrations alone would carry in the same solid fully disordered, at high temperature, and isn't the crystal's.", "An elastically stable crystal can still have unstable vibrations.", "The remaining notes are on the crystal's structure and ground state.", "In an intermetallic compound, boride, carbide or silicide of a transition metal, the gap in r²SCAN can be too wide as well as too narrow."], "values": {"bulk_modulus_GPa": 124, "shear_modulus_GPa": 81.7, "young_modulus_GPa": 201, "poisson_ratio": 0.23, "elastically_stable": true, "elastic_constants_GPa": {"C11": 206, "C12": 82.5, "C44": 98.3}, "density_g_per_cm3": 6.71, "hydrostatic_bulk_modulus_GPa": 124, "bulk_modulus_bounds_GPa": [124, 124], "shear_modulus_bounds_GPa": [79.6, 83.7], "universal_anisotropy_index": 0.26, "bulk_over_shear_modulus": 1.52, "young_moduli_along_x_y_z_GPa": [159, 159, 159], "linear_compressibilities_along_x_y_z_per_TPa": [2.69, 2.69, 2.69], "longitudinal_sound_speed_km_per_s": 5.89, "transverse_sound_speed_km_per_s": 3.49, "mean_sound_speed_km_per_s": 3.87, "debye_temperature_K": 477, "minimum_lattice_thermal_conductivity_W_per_m_K": 1.2}, "structure": {"cell": {"a": 6.077}, "sites": [["Li", "4a", 0, 0, 0], ["Zr", "4c", 0.25, 0.25, 0.25], ["Ni", "4b", 0.5, 0.5, 0.5], ["Ga", "4d", 0.75, 0.75, 0.75]], "relaxed_in": "r²SCAN", "starting_structure": "a calculated one from the Alexandria database"}, "ground_state": {"method": "r²SCAN", "program": "dft", "energy_above_hull_meV_per_atom": 0, "magnetic_order": "none"}, "run_times": {"this_property": ["r²SCAN relaxation in a fixed cell for the elastic constants, 2 runs (4 atoms, 7×7×7 k-mesh, 4 steps): 12 to 13 s each on 4 vCPUs (Intel Xeon)."]}}